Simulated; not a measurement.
{"formula": "Rb2GeCl4F2", "space_group": "C2/m", "property": "spin–orbit splittings at the band edges", "method": {"name": "r²SCAN with spin–orbit coupling", "program": "dft", "known_error": "In our tests on 11 semiconductors with no atom heavier than tellurium, r²SCAN's split-off energies were typically 5% under the measured ones (in Carrier and Wei, arXiv:cond-mat/0403409), while its gaps are usually too narrow, and its spin splittings have had only one test against measurement (Sakano et al., arXiv:1205.3005)."}, "notes": ["The bands, and so the gap, were made self-consistent with spin–orbit coupling, with no atom moved.", "The crystal has an inversion, which with time reversal keeps every level twofold, so no band's spins are split.", "The remaining notes are on the crystal's structure and ground state.", "The gap of a halide in r²SCAN+rVV10 is typically 25 to 35% too narrow, by our tests."], "structure": {"cell": {"a": 11.521, "b": 6.83, "c": 6.88, "beta": 126.59}, "sites": [["Rb", "4i", 0.2493, 0, 0.7103], ["Ge", "2a", 0, 0, 0], ["Cl", "8j", 0.0254, 0.2381, 0.7905], ["F", "4i", 0.1922, 0, 0.2336]], "relaxed_in": "r²SCAN+rVV10", "starting_structure": "a calculated one from the Alexandria database"}, "values": {"r²SCAN_gap_without_the_coupling_eV": 3.57, "r²SCAN_gap_with_the_coupling_eV": 3.57, "valence_top_at": "Γ", "conduction_bottom_at": "Γ", "valence_spin_splitting_meV": 0, "valence_spin_splitting_coefficient_α_eV_Å": 0, "conduction_spin_splitting_meV": 0, "conduction_spin_splitting_coefficient_α_eV_Å": 0}, "ground_state": {"method": "r²SCAN+rVV10", "program": "dft", "energy_above_hull_meV_per_atom": 33, "magnetic_order": "none"}, "notes_on_the_results": {"notes": ["Without the coupling, neither edge is a threefold level that lies clear of the other bands, so no split-off energy is given."]}, "run_times": {"this_property": ["r²SCAN single point, 2 runs (9 atoms): 7 s (48 k-points) and 9 s (192 k-points) on 4 vCPUs (Intel Xeon).", "r²SCAN single point with band energies, 2 runs (9 atoms, 48 k-points): 4 s (bands at 5 k-points) and 13 s (bands at 68 k-points) on 4 vCPUs (Intel Xeon).", "r²SCAN+SOC single point with band energies (9 atoms, 48 k-points, with a search for the band edges over many further k-points): 14 s on 16 vCPUs (Intel Xeon).", "Together these used 5.9 vCPU-minutes."]}}